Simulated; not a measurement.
{"formula": "Y2Pt4InAl", "space_group": "P-3m1", "property": "orbital make-up of the electronic states", "method": {"name": "r²SCAN, with Löwdin's projections of the states", "program": "our DFT code", "known_error": "In our tests on 61 crystals, our DFT code and VASP agreed within 0.05 eV on a centre and 1 point on a share nine times in ten, but another choice of orbitals often changes a share by 10 to 60% of itself, and typically moves a centre by 0.1 eV, or by 0.3 for an early metal's d and 0.7 for a metal's p."}, "notes": ["Our DFT code projects the states on free atoms' orbitals, made orthogonal by Löwdin's method, and our own script averages over energy, so counts and shares are approximate.", "A shell's centre is the mean energy of the middle 80% of its filled states, over all its element's atoms, and its marks are the means around their 10% and 90% points. Its count includes its share of the bonds, so a formally empty shell has one too.", "Energies are from the Fermi level, and states are counted down to −12 eV, or −17 for Y 4d, In 5s, In 5p and Al 3p. A shell may have gaps between its marks, so its centre is a mean and needn't be a level. Weight in a distant band can pull a mark far out, and the centre too.", "Densities of states are of both spins, and are converged to about 5%, except beside narrow peaks and in dips. Those at the Fermi level are averaged over about 0.1 eV, so beside a steep edge they take in its tail.", "The rest of the states lies in shells that aren't named, such as most elements' outer s, or in no orbital, as between the atoms. Most metals' empty p shells aren't projected on, so their neighbours' counts and shares take in part of that weight.", "The d shell of Y is wide enough to take in part of the neighbours' states, so its weight in the filled states and at the Fermi level can be too high.", "These states are calculated without spin–orbit coupling, which would split In 5p and Pt 5d."], "structure": {"cell": {"a": 4.428, "c": 9.164}, "sites": [["Y", "2d", "1/3", "2/3", 0.2539], ["Pt", "2d", "1/3", "2/3", 0.58], ["Pt", "2d", "1/3", "2/3", 0.9036], ["In", "1a", 0, 0, 0], ["Al", "1b", 0, 0, 0.5]], "relaxed_in": "r²SCAN", "starting_structure": "a calculated one from the Open Quantum Materials Database"}, "values": {"filled_shells": {"Y 4d": {"electrons_per_atom": 2.0, "centre_eV": -2.89, "lower_mark_eV": -6.0, "upper_mark_eV": -0.4}, "Pt 5d": {"electrons_per_atom": 9.0, "centre_eV": -3.38, "lower_mark_eV": -5.0, "upper_mark_eV": -1.8}, "In 5s": {"electrons_per_atom": 1.2, "centre_eV": -6.39, "lower_mark_eV": -8.5, "upper_mark_eV": -1.3}, "In 5p": {"electrons_per_atom": 2.1, "centre_eV": -3.63, "lower_mark_eV": -6.2, "upper_mark_eV": -0.5}, "Al 3p": {"electrons_per_atom": 2.1, "centre_eV": -3.52, "lower_mark_eV": -6.2, "upper_mark_eV": -0.4}}, "states_at_the_fermi_level_per_eV_per_atom": 0.5, "mean_states_per_eV_per_atom_in_ranges_from_the_fermi_level": {"−1.5 to 0 eV": 0.45, "−0.3 to 0 eV": 0.43, "0 to 0.3 eV": 0.54, "0 to 1.5 eV": 0.39}, "shares_at_the_fermi_level_percent": {"Y 4d": 29, "Pt 5d": 19, "Al 3p": 18, "In 5p": 16, "In 5s": 1, "the rest": 17}, "states_at_the_fermi_level_per_eV_per_atom_of_its_element": {"Y 4d": 0.57, "Pt 5d": 0.19, "In 5s": 0.05, "In 5p": 0.64, "Al 3p": 0.7}}, "ground_state": {"method": "r²SCAN", "program": "our DFT code", "energy_above_hull_meV_per_atom": 42, "magnetic_order": "none"}, "notes_on_the_results": {"notes": ["Within 1.5 eV of the Fermi level the density of states, per eV and atom and averaged over about 0.1 eV, is highest (0.77) at −1.45 eV. Within 1.5 eV of the Fermi level it is lowest (0.17) at +0.95 eV."]}, "run_times": {"this_property": ["Our DFT code, r²SCAN single point with density of states (8 atoms, 324 k-points, 2,023-point k-mesh for the density of states): 11 s on 16 vCPUs (AMD EPYC)."]}}